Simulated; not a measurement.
{"formula": "Ca2MgPtO6", "space_group": "P2_1/c", "property": "magnetic ground state among collinear orders", "method": {"name": "r²SCAN", "program": "dft", "known_error": "On oxides and halides that come out as metals without a U in our tests, it told rightly whether a magnet has a net moment or is an antiferromagnet in 25 of 44, and gave moments to 32 of 38 that have no magnetic order. Its competing phases and elements may have used one too. Put on one zero, their energies agreed within 0.13 meV per atom in nine of ten, but about one magnetic run in fifty ended in another state."}, "notes": ["The moments are spins alone, and a site's is that within a sphere whose radius is about 0.4 of its atom's shortest bond.", "A label such as O1 counts that element's sites, in the structure's order.", "The values with spin–orbit coupling rest on a further run, with no atom moved and the spins started along c. All the others leave it out.", "Without a U, r²SCAN can turn an insulating oxide or halide with moments into a metal.", "The magnetic orders were compared without spin–orbit coupling, which is strong on Pt, and can change which is lowest.", "r²SCAN can give a metal moments that are too large, or that the real one lacks, and can choose the wrong order."], "caution": "Some of these results are doubtful; see the notes after them.", "structure": {"cell": {"a": 5.389, "b": 5.566, "c": 9.383, "beta": 125.02}, "sites": [["Ca", "4e", 0.262, 0.0571, 0.7483], ["Mg", "2a", 0, 0, 0], ["Pt", "2d", 0.5, 0, 0.5], ["O", "4e", 0.1639, 0.027, 0.2559], ["O", "4e", 0.2531, 0.6964, 0.0462], ["O", "4e", 0.3576, 0.2105, 0.0497]], "relaxed_in": "r²SCAN", "starting_structure": "a calculated one from the Alexandria database"}, "values": {"magnetic_order": "ferromagnetic", "kind_of_order_is_decided_in_this_method": true, "net_moment_μB_per_formula_unit": 2.0, "magnetisation_T": 0.2, "site_moments_μB": {"Pt": 0.57, "O1": 0.18, "O2": 0.19, "O3": 0.2}, "spin_polarisation_at_fermi_level_percent": -88, "with_spin_orbit": {"sizes_of_spin_moments_μB": {"Pt": 0.39, "O": 0.13}, "net_spin_moment_μB_per_formula_unit": 1.33}, "without_it_on_the_same_k_points": {"sizes_of_spin_moments_μB": {"Pt": 0.57, "O": 0.19}, "net_spin_moment_μB_per_formula_unit": 2.0}, "list_of_orders": [{"order": "parallel spins", "energy_meV_per_magnetic_atom": 0}, {"order": "spins opposed in half of the Pt–Pt pairs at 5.39 Å, 1/4 at 5.46 Å and none at 5.57 Å", "energy_meV_per_magnetic_atom": 11.5}, {"order": "spins opposed in none of the Pt–Pt pairs at 5.39 Å, half at 5.46 Å and none at 5.57 Å", "energy_meV_per_magnetic_atom": 18.6}, {"order": "spins opposed in all of the Pt–Pt pairs at 5.39 Å, half at 5.46 Å and none at 5.57 Å", "energy_meV_per_magnetic_atom": 24}]}, "ground_state": {"method": "r²SCAN", "program": "dft", "energy_above_hull_meV_per_atom": 51}, "notes_on_the_results": {"notes": ["By their coarse meshes of k-points, the list's energies can be several meV off.", "The polarisation is averaged over about 0.1 eV, and is negative since it favours the minority spin.", "This is the lowest state found from ten collinear starts. The list's distances and energies, per Pt, are from rougher runs with fewer k-points, on the structure relaxed from parallel spins. With the two compared states relaxed and with the full k-points, the best other state of short period lies 17.0 meV per Pt higher. An order that turns over less often, as with two layers up and two down, lies closer to parallel spins, at +10.9 meV per Pt with the full k-points, but isn't counted as the best other state. The list leaves out further states, from +28 up.", "The majority spin has a gap of 3.07 eV, with the Fermi level within 0.05 eV of its lower edge.", "By the formula's charges, its Pt has four 5d electrons, and in an octahedron spin–orbit coupling usually leaves such an ion with no moment (J = 0). So the real crystal may well have no moments on Pt, and no order of them. In our tests K₂OsBr₆ and Ba₂YIrO₆ kept their moments even with the coupling, though both are really non-magnetic (Warzanowski et al., doi:10.1103/PhysRevB.108.125120, 2023; and Hammerath et al., arXiv:1707.06027, 2017)."]}}